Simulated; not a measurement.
{"formula": "C30H28N2NiS4", "space_group": "P-1", "property": "spin–orbit splittings at the band edges", "method": {"name": "r²SCAN with spin–orbit coupling", "program": "dft", "known_error": "In our tests on 11 semiconductors with no atom heavier than tellurium, r²SCAN's split-off energies were typically 5% under the measured ones (in Carrier and Wei, arXiv:cond-mat/0403409), while its gaps are usually too narrow, and its spin splittings have had only one test against measurement (Sakano et al., arXiv:1205.3005)."}, "notes": ["The bands, and so the gap, were made self-consistent with spin–orbit coupling, with no atom moved.", "The crystal has an inversion, which with time reversal keeps every level twofold, so no band's spins are split.", "Coordinates of k are in the reciprocal axes of the conventional cell."], "caution": "The crystal's structure or ground state is in some doubt; see the notes after the results.", "structure": {"cell": {"a": 6.312, "b": 10.319, "c": 10.895, "alpha": 75.21, "beta": 83.5, "gamma": 72.55}, "sites": [["N", "2i", 0.4144, 0.125, 0.1665], ["H", "2i", 0.0519, 0.0917, 0.398], ["H", "2i", 0.0388, 0.3901, 0.6123], ["H", "2i", 0.1471, 0.7569, 0.4568], ["H", "2i", 0.1368, 0.6423, 0.1824], ["H", "2i", 0.1682, 0.4282, 0.1101], ["H", "2i", 0.1332, 0.7089, 0.8287], ["H", "2i", 0.1644, 0.4962, 0.7535], ["H", "2i", 0.2841, 0.8439, 0.9125], ["H", "2i", 0.3438, 0.9578, 0.699], ["H", "2i", 0.3669, 0.779, 0.5948], ["H", "2i", 0.4322, 0.3777, 0.5441], ["H", "2i", 0.4684, 0.6806, 0.2507], ["H", "2i", 0.4444, 0.9579, 0.3241], ["H", "2i", 0.4842, 0.2476, -0.0067], ["Ni", "1a", 0, 0, 0], ["C", "2i", 0.0232, 0.2397, 0.5114], ["C", "2i", 0.1353, 0.1539, 0.4307], ["C", "2i", 0.1289, 0.3208, 0.5521], ["C", "2i", 0.2746, 0.0853, 0.1124], ["C", "2i", 0.2957, 0.5637, 0.1832], ["C", "2i", 0.3136, 0.4443, 0.1416], ["C", "2i", 0.2934, 0.6319, 0.825], ["C", "2i", 0.3112, 0.5127, 0.7827], ["C", "2i", 0.3556, 0.1475, 0.391], ["C", "2i", 0.3491, 0.3138, 0.5139], ["C", "2i", 0.4831, 0.5852, 0.2215], ["C", "2i", 0.4619, 0.226, 0.4354], ["C", "2i", 0.4768, 0.0598, 0.2992], ["C", "2i", 0.4593, 0.7822, 0.9099], ["C", "2i", 0.5192, 0.3455, 0.1378], ["S", "2i", 0.137, 0.9636, 0.1862], ["S", "2i", 0.2018, 0.1465, 0.9563]], "relaxed_in": "r²SCAN+rVV10", "starting_structure": "a measured one from the Crystallography Open Database"}, "values": {"r²SCAN_gap_without_the_coupling_eV": 1.92, "r²SCAN_gap_with_the_coupling_eV": 1.89, "valence_top_at": "zone-boundary point k = (0, 0, 0.5)", "conduction_bottom_at": "near k = (0.06, 0.35, 0.1)", "valence_spin_splitting_meV": 0, "valence_spin_splitting_coefficient_α_eV_Å": 0, "conduction_spin_splitting_meV": 0, "conduction_spin_splitting_coefficient_α_eV_Å": 0}, "ground_state": {"method": "r²SCAN+rVV10", "program": "dft", "energy_above_hull_meV_per_atom": 166, "magnetic_order": "none"}, "notes_on_the_results": {"notes": ["Without the coupling, neither edge is a threefold level that lies clear of the other bands, so no split-off energy is given.", "The remaining notes are on the crystal's structure and ground state.", "Its volume ends 8% smaller than in the measured structure from which it began. The calculation leaves out thermal and zero-point expansion.", "In our tests on crystals of molecules, so narrow a gap in r²SCAN+rVV10 was typically 40 to 50% narrower than HSE06's."]}, "run_times": {"this_property": ["r²SCAN single point, 2 runs (65 atoms): 12 s (16 k-points) and 38 s (72 k-points) on 16 vCPUs (Intel Xeon).", "r²SCAN single point with band energies, 2 runs (65 atoms, 16 k-points): 12 s (bands at 46 k-points) and 45 s (bands at 86 k-points) on 16 vCPUs.", "r²SCAN+SOC single point with band energies (65 atoms, 16 k-points, with a search for the band edges over many further k-points): 33 s on 16 vCPUs (Intel Xeon).", "Together these used 37 vCPU-minutes."]}}